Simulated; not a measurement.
{"subject": "Diffusion of one Zr adatom on Al(111)", "series": ["Adatoms on Al(111), in which the adatom changes", "Zr adatoms on metals' close-packed faces, in which the substrate's metal changes"], "substrate": "The cell has Al₆₄ and one adatom, in 11.28 × 11.28 Å at 60°, and is 22.4 Å high. It was cut from the fcc crystal (a = 3.990 Å in r²SCAN+rVV10), with close-packed rows along x, and its lowest 32 atoms are held. The clean slab was relaxed in each semilocal method, also from one random shake, which found nothing lower by over 0.02 eV. No other reconstruction was tried, whatever the real face does.", "method": {"r²SCAN+rVV10": "Plane-wave PAW in the DFT code, with a cutoff of 450 eV (the middle of a smooth one), 3 × 3 k-points centred on Γ, Gaussian smearing of 0.15 eV extrapolated to zero, and a dipole correction. Spin is collinear, with a free moment. Each site and saddle is converged to 0.03 eV/Å on DFT's own forces, and each saddle's DFT curvature along its path is negative or nearly zero, unless a doubt says otherwise. Forces had an SCF tolerance of 1e-6 eV an atom, which is looser than the default. Each energy had the default, and the program's search for lower electronic states.", "PBEsol": "Converged in the same way at its own lattice constant (+0.6%), with a cutoff of 420 eV. Its points began at r²SCAN+rVV10's, and it had no search of its own for other sites or paths.", "RPBE": "Converged in the same way at its own lattice constant (+1.9%), with a cutoff of 420 eV. Its points began at r²SCAN+rVV10's, and it had no search of its own for other sites or paths.", "search": "The learned potential PET-MAD-S v1.6.0, corrected to this case's 21 r²SCAN+rVV10 points, proposed the structures. From 6 unlike places it found 3 sites and traced 3 paths between sites, and 2 exchanges with one surface atom, of which DFT followed the lowest if it came within about 0.6 eV of the hops. Every energy here is DFT's, but which sites a saddle joins, and the stability of each point in other directions, rest on that corrected potential. An exchange that DFT didn't follow can still end far below the adatom's lowest site.", "left_out": "The energies have no zero-point or thermal part, and no spin–orbit coupling. The cell is neutral, and the surface has no defects but those named."}, "known_errors": ["Against 87 measured barriers on flat faces, mostly of metals, r²SCAN+rVV10's median error is 26% (0.08 eV), more often too high than too low, which misses our mark of 20%. Between cases that share an adatom or a substrate and differ by over 0.1 eV, it has the right order in 169 of 186 pairs, with a mean error of 47% of the mean difference. The measurements have errors too, and those of different laboratories sometimes differ severalfold. On the 67 that all three have, the median errors are 25% in r²SCAN+rVV10, 26% in PBEsol and 19% in RPBE.", "Against 26 measured adsorption energies of metal atoms, nearly all on metals, r²SCAN+rVV10's median error is 26% (0.53 eV; always guessing the measured median gives 15%), and it binds too strongly in 21. That misses our mark of 10%.", "A harder search from other starts, begun on another potential, was made for 24 random cases of this sort. It changed none of 31 barriers by over 0.03 eV, and 2 more had a value in only one of the searches. Rearranged structures are only met by chance, and it met one over 0.1 eV below the usual search's lowest in 1 of those cases. In one its lowest site was 1.6 eV (20%) higher.", "In 15 random cases on flat metals, two more layers with a finer k-mesh and more vacuum changed barriers by a mean of 0.01 eV (2% of their mean size) and at most 0.03 eV, and adsorption energies by a mean of 0.04 eV (1% or less of their mean size) and at most 0.14 eV. In 1 case the larger cell gave no barrier. In one more the two cells' lowest sites were unlike structures, 2.8 eV apart.", "In 11 random cases on flat metals, a wider cell changed barriers by a mean of 0.01 eV (3% of their mean size) and at most 0.07 eV, and adsorption energies by a mean of 0.04 eV (1% of their mean size) and at most 0.11 eV. In one more the two cells' lowest sites were unlike structures, 1.1 eV apart."], "meanings": "An adsorption energy is from the clean slab and the free atom, and is negative where the atom binds. A barrier for hopping is the highest saddle on the lowest route that was found from the adatom's lowest site to a copy of it, less that site's energy. A structure counts as rearranged, and not as a site, if an atom of the slab has left its place, or if the adatom lies over 2 Å below where it would touch the slab from above (by covalent radii).", "energies_eV": {"barrier for hopping, in the easiest direction": {"r²SCAN+rVV10": 0.112, "PBEsol": 0.14, "RPBE": 0.089}, "adsorption energy": {"r²SCAN+rVV10": -3.976, "PBEsol": -4.856, "RPBE": -3.895}}, "agreement_between_methods": ["The barrier for hopping spans 0.051 eV among these 3 methods, or 45% of their mean size.", "The adsorption energy spans 0.961 eV among these 3 methods, or 23% of their mean size.", "They agree on the sign of each energy that more than one of them gives."], "rates_per_second": {"about": "At 25, 100, 250 and 400 °C, for crossing one copy of that saddle from the site that its barrier counts from, by transition-state theory with no tunnelling or recrossing. Every method takes r²SCAN+rVV10's prefactors, which treat the adatom alone, on a held slab, as a quantum harmonic oscillator. The prefactors haven't been checked against measurements, and an error of 0.1 eV in a barrier changes a rate 49-fold at 25 °C and 5.6-fold at 400 °C.", "hopping, in the easiest direction": {"prefactor": "1.6e12, 1.6e12, 1.6e12, 1.6e12 (from vibrations of 2.0, 2.0 and 6.4 THz at the site, and 2.9 and 5.4 THz across the saddle)", "note": "The barrier is under 3 kT from 100 °C in RPBE, and from 250 °C in r²SCAN+rVV10, and from 400 °C in PBEsol. The motion is then no longer by separate hops, and the rate is only a scale.", "r²SCAN+rVV10": "2.0e10, 4.8e10, 1.3e11, 2.3e11", "PBEsol": "6.8e9, 2.0e10, 7.0e10, 1.4e11", "RPBE": "4.9e10, 9.9e10, 2.2e11, 3.4e11", "fastest_over_slowest": "7.3, 4.9, 3.1, 2.4"}}, "routes_in_r²SCAN+rVV10": {"barrier for hopping, in the easiest direction": "Routes of this height span the whole plane. On the corrected potential one of them has 4 moves, of 1.0, 0.6, 0.6 and 1.0 Å, and advances by (1.4, 2.4) Å."}, "sites_and_saddles_in_r²SCAN+rVV10": {"lowest site": {"nearest_neighbours_A": "1 Al at 2.47", "height_over_the_clean_slab's_outermost_atom_A": 1.74, "most_displaced_atom_of_the_slab": "Al, by 0.72 Å", "adatom's_Hirshfeld_moment_muB": 0.0, "change_in_the_work_function_eV": -0.58, "atoms_around_the_adatom_A": "Zr 0.00 0.00 0.00; Al 0.00 0.00 -2.47; Al 2.73 0.00 -1.53; Al 1.36 2.36 -1.53; Al 1.37 -2.36 -1.53; Al -1.36 2.36 -1.53; Al -1.37 -2.36 -1.53; Al -2.73 0.00 -1.53"}, "saddle of the hop": {"energy_over_the_lowest_site_eV": 0.112, "place": "0.6 Å from an hcp hollow (above an atom of the second layer)", "nearest_neighbours_A": "1 Al at 2.57, 2 Al at 2.76", "height_over_the_clean_slab's_outermost_atom_A": 1.9, "most_displaced_atom_of_the_slab": "Al, by 0.42 Å", "adatom's_Hirshfeld_moment_muB": 0.87, "cell's_moment_muB": 0.96, "change_in_the_work_function_eV": -0.67, "adatom's_rough_share_of_the_motion_along_the_path": 0.62, "atoms_around_the_adatom_A": "Zr 0.00 0.00 0.00; Al -1.04 0.59 -2.27; Al 2.00 0.47 -1.85; Al 0.59 -1.97 -1.84; Al 0.51 2.81 -1.64; Al -2.18 -1.85 -1.64"}, "other site 1": {"energy_over_the_lowest_site_eV": 0.094, "place": "0.2 Å from a bridge", "nearest_neighbours_A": "2 Al at 2.65, 1 Al at 2.84, 1 Al at 3.02", "height_over_the_clean_slab's_outermost_atom_A": 1.97, "most_displaced_atom_of_the_slab": "Al, by 0.32 Å", "adatom's_Hirshfeld_moment_muB": 0.96, "cell's_moment_muB": 1.08, "change_in_the_work_function_eV": -0.74, "atoms_around_the_adatom_A": "Zr 0.00 0.00 0.00; Al -0.98 1.24 -2.12; Al 0.59 -1.48 -2.12; Al 1.88 1.08 -1.83; Al -2.17 -1.26 -1.69; Al 0.51 3.60 -1.91; Al 3.38 -1.36 -1.91"}}, "clean_surface": {"work_function_eV": {"r²SCAN+rVV10": 4.14, "PBEsol": 4.09, "RPBE": 3.94}}, "free_atom": {"moment_muB": {"r²SCAN+rVV10": 4.0, "PBEsol": 4.0, "RPBE": 2.0}, "note": "Each is that method's lowest state, while the real atom has 2 unpaired electrons (by ASE's table)."}, "run_times": ["r²SCAN+rVV10 relaxation of a bulk metal in the DFT code (1 atoms): 7 s on 8 vCPUs (AMD EPYC).", "r²SCAN+rVV10 relaxation of a clean slab (64 atoms): 74 s on 16 vCPUs (AMD EPYC).", "search for sites and paths on the learned potential PET-MAD-S v1.6.0 (65 atoms): 223 s on 8 vCPUs (AMD EPYC).", "r²SCAN+rVV10 single points that steer the search in the DFT code, 4 runs (65 atoms): 47 to 197 s each on 16 vCPUs (AMD EPYC, AMD EPYC 9755, Intel Xeon).", "search for sites and paths on the learned potential PET-MAD-S v1.6.0, corrected to the DFT points so far, 4 runs (65 atoms): 90 to 285 s each on 8 vCPUs (AMD EPYC, Intel Xeon).", "r²SCAN+rVV10 points that settle a minimum, and its search for lower states, in the DFT code, 3 runs (65 atoms): 165 to 307 s each on 16 vCPUs (AMD EPYC, Intel Xeon).", "r²SCAN+rVV10 points that settle a saddle, and its search for lower states, in the DFT code, 2 runs (65 atoms): 408 to 523 s each on 16 vCPUs (AMD EPYC, Intel Xeon).", "r²SCAN+rVV10 single point of a clean slab, with the search for lower states, in the DFT code (64 atoms): 85 s on 16 vCPUs (AMD EPYC).", "r²SCAN+rVV10 states of a free atom in the DFT code (1 atoms): 291 s on 8 vCPUs (AMD EPYC).", "r²SCAN+rVV10 single points for the adatom's vibrations in the DFT code, 2 runs (65 atoms): 123 to 308 s each on 16 vCPUs (AMD EPYC 9755).", "PBEsol relaxation of a bulk metal in the DFT code (1 atoms): 5 s on 8 vCPUs (AMD EPYC).", "PBEsol relaxation of a clean slab, 2 runs (64 atoms): 7 to 40 s each on 16 vCPUs (AMD EPYC).", "PBEsol single point of a clean slab, with the search for lower states, in the DFT code (64 atoms): 60 s on 16 vCPUs (AMD EPYC).", "PBEsol states of a free atom in the DFT code (1 atoms): 100 s on 8 vCPUs (AMD EPYC).", "PBEsol points that settle a minimum, and its search for lower states, in the DFT code, 3 runs (65 atoms): 150 to 361 s each on 16 vCPUs (Intel Xeon).", "PBEsol points that settle a saddle, and its search for lower states, in the DFT code (65 atoms): 192 s on 16 vCPUs (Intel Xeon).", "RPBE relaxation of a bulk metal in the DFT code (1 atoms): 6 s on 8 vCPUs (AMD EPYC).", "RPBE relaxation of a clean slab, 2 runs (64 atoms): 7 to 44 s each on 16 vCPUs (AMD EPYC).", "RPBE single point of a clean slab, with the search for lower states, in the DFT code (64 atoms): 57 s on 16 vCPUs (AMD EPYC).", "RPBE states of a free atom in the DFT code (1 atoms): 22 s on 8 vCPUs (AMD EPYC).", "RPBE points that settle a minimum, and its search for lower states, in the DFT code, 3 runs (65 atoms): 136 to 190 s each on 16 vCPUs (AMD EPYC, Intel Xeon).", "RPBE points that settle a saddle, and its search for lower states, in the DFT code (65 atoms): 276 s on 16 vCPUs (Intel Xeon)."]}